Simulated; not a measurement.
{"material": "amorphous SiO₂/largely crystalline HfO₂ with an oxide layer of 75% Nb and 25% Te", "family": "dipole layers between amorphous silica and largely crystalline hafnia", "design": {"dopant": "Te", "codopant": "Nb", "share": 75}, "added_cations_1e14_per_cm2": {"Nb": 5.44, "Te": 1.81}, "method": "Learned potentials made this structure. NEP89 quenched the two films, and PET-MAD relaxed them, and then, with every mass set to 25 u, melted the middle of the stack at 5000 K, held it at 3200 K for 4.5 ps, cooled it to 1400 K in 9 ps and then to 100 K, and relaxed it. r²SCAN at 500 eV (PAW, Γ point, dipole correction) then relaxed it for up to 12 steps, towards 0.12 eV/Å. Atoms tagged 0 stayed where the potentials put them, and those tagged 2 moved as one body. The undoped stacks' and crystalline oxides' values were calculated beforehand in the DFT code, with the same PAW files. A threshold shift is the vacuum step of a blank, which is the same stack with a layer of HfO₂, less this stack's.", "check_against_measurements": "This method missed its check: for six elements, differences between mean shifts were 0.32 V off, where 0.25 was allowed and predicting no change gives 0.44. That supports a large change's direction, and not its size. The other quantities are unchecked. No measured shift was compared for Nb. No measured shift was compared for Te.", "limits": "There is no silicon channel, gate metal or fixed charge, and the layer was put at the interface by hand. The potentials have no explicit long-range electrostatics. PET-MAD's energies favour large dipoles more than r²SCAN's do, so it probably exaggerates differences between layers. The slab's free faces can set its gap. The melt's height is fixed by an assumed volume for each oxide, which the added thickness mostly repeats.", "note": "This is one small glass. Its step scatters from glass to glass by 0.6 to 1.2 V, depending on the layer, so only the mean of many is a prediction. A state's shares are as the DFT code divides it among the atoms, and another division would give other shares.", "zero_of_the_shifts": "The blank only adds HfO₂ to HfO₂, which should shift nothing, yet its vacuum step lies 0.26 ± 0.05 V from that of the stack with no layer, for an unknown cause. So the zero of these shifts is unsure by about that much, and those from the blank were mostly more negative than the measured ones.", "threshold_shift_of_all_cells_V": {"mean": -0.487, "standard_error": 0.064, "cells": 126, "mean_from_the_stack_with_no_layer": -0.21}, "r2SCAN": {"vacuum_step_hafnia_less_silica_eV": -1.058, "slab_gap_eV": 2.618, "highest_filled_state_shares": {"O": 0.95, "Si": 0.04, "Hf": 0.0, "Nb": 0.0, "Te": 0.01}, "lowest_empty_state_shares": {"O": 0.33, "Si": 0.02, "Hf": 0.01, "Nb": 0.64, "Te": 0.0}, "threshold_shift_V": 0.031, "largest_force_left_eV_per_angstrom": 0.08, "dopants": {"Nb": {"effective_coordination_number": 5.29, "oxygen_bond_angstrom": 1.97, "share_of_its_oxygens_on_Si": 0.31, "share_of_its_oxygens_on_Hf": 0.58}, "Te": {"effective_coordination_number": 3.02, "oxygen_bond_angstrom": 1.896, "share_of_its_oxygens_on_Si": 0.5, "share_of_its_oxygens_on_Hf": 0.33}}, "Si_O_Si_bridges": 42, "oxygens_on_one_Si": 12, "O_O_bonds": 0}, "structure_from_the_learned_potentials": {"cell_angstrom": [10.5, 10.5, 30.0], "elements": "O Si O Si O O O O O O Si O Si O O O O Si O Si O O O Si O O Si O O O O Si Si Si O O Si O Si O O O O O O O Si Si Si O Si O Si Si O Si O O O O Si O Si Si O O O O O O Si O O Hf O O O O O O O Hf O O Hf O O Hf Hf Hf Hf O O O O O Hf O O O O O Hf O Hf Hf Hf O Hf O Hf Hf O O O Hf O Hf Hf O O O O Hf O O O O O O Hf O O Hf O O Hf O O Hf Hf O O O O O O O O O O O O O O O O Nb O O O Nb Nb O Te Nb Te O Nb Nb O", "tags": "100011000101101101011011100110011111000111001110001001111000010000000100112112122211122211122211212112212121122112112112212212222112221121122211111111111111111111111111111", "positions_angstrom": [[1.222, 2.772, 10.445], [8.499, 0.38, 6.506], [6.005, 5.307, 8.098], [9.253, 5.872, 7.041], [7.68, 0.15, 14.112], [7.082, 3.621, 9.867], [2.183, 1.842, 8.286], [8.112, 10.235, 7.949], [0.698, 2.908, 6.366], [6.43, 8.906, 9.341], [9.8, 2.844, 7.213], [10.001, 5.726, 10.647], [0.957, 1.644, 9.345], [5.594, 0.103, 7.479], [3.212, 3.035, 12.142], [9.775, 10.262, 12.69], [1.512, 9.627, 7.955], [6.848, 8.457, 10.821], [10.091, 1.973, 8.55], [9.376, 7.054, 9.926], [4.46, 3.751, 9.961], [7.318, 10.379, 5.494], [6.257, 0.98, 9.815], [5.174, 8.404, 13.209], [7.495, 9.641, 11.686], [7.854, 5.862, 6.208], [1.434, 7.113, 6.192], [3.182, 4.18, 19.89], [2.529, 8.544, 9.944], [1.994, 0.681, 5.926], [9.397, 4.352, 7.579], [1.182, 9.224, 10.609], [0.799, 0.036, 13.079], [1.592, 2.896, 12.01], [9.578, 5.879, 13.344], [5.951, 2.756, 12.052], [5.011, 2.874, 6.291], [5.503, 6.865, 5.991], [4.252, 7.87, 5.998], [7.947, 7.28, 10.668], [3.801, 1.137, 15.633], [0.863, 0.241, 10.114], [9.069, 6.907, 8.304], [4.816, 9.271, 5.282], [10.406, 8.282, 10.256], [3.927, 5.502, 15.242], [7.45, 2.973, 11.328], [2.5, 8.381, 8.347], [2.096, 2.129, 6.682], [8.59, 2.023, 6.483], [4.317, 10.166, 15.183], [5.71, 4.23, 5.71], [5.738, 3.947, 8.974], [9.796, 4.924, 12.048], [8.425, 4.077, 11.989], [8.248, 0.229, 12.572], [0.655, 4.126, 12.478], [1.685, 7.072, 7.811], [0.053, 6.23, 6.073], [9.991, 10.393, 6.2], [1.025, 9.971, 6.425], [5.52, 8.059, 11.671], [6.66, 10.376, 8.661], [6.28, 5.552, 6.497], [3.852, 8.416, 7.465], [5.303, 1.534, 5.409], [3.381, 3.003, 6.257], [5.571, 2.79, 7.835], [1.128, 8.597, 5.597], [1.191, 1.569, 12.824], [5.718, 0.02, 5.856], [2.946, 6.941, 5.506], [9.326, 7.765, 18.698], [9.212, 3.606, 20.053], [6.384, 9.262, 22.898], [0.519, 2.665, 20.613], [1.026, 5.376, 21.109], [6.382, 4.015, 22.899], [1.358, 7.904, 20.517], [8.135, 3.689, 24.71], [8.134, 8.941, 24.71], [4.632, 5.13, 23.192], [0.957, 7.968, 16.161], [1.82, 5.99, 18.53], [8.172, 6.41, 17.64], [9.883, 9.264, 22.894], [1.141, 1.247, 24.657], [8.133, 10.378, 23.184], [0.772, 4.736, 17.509], [2.616, 2.563, 20.946], [8.124, 9.327, 19.437], [9.886, 1.289, 22.703], [4.635, 1.247, 24.657], [2.88, 4.016, 22.9], [8.284, 5.201, 21.102], [6.5, 8.168, 14.144], [4.634, 10.377, 23.185], [4.895, 5.59, 20.896], [1.131, 3.687, 24.717], [6.783, 5.45, 18.912], [2.615, 1.56, 19.245], [6.383, 6.54, 22.708], [2.883, 7.793, 24.289], [6.335, 8.061, 19.489], [2.883, 2.54, 24.284], [6.752, 6.599, 20.69], [9.884, 2.543, 24.285], [1.238, 9.621, 18.466], [0.498, 1.223, 19.025], [1.129, 8.94, 24.711], [1.133, 5.128, 23.192], [10.119, 6.86, 20.507], [9.341, 0.31, 18.982], [2.886, 1.293, 22.697], [4.758, 2.56, 20.951], [2.734, 6.247, 20.294], [4.629, 3.687, 24.713], [6.16, 1.009, 20.553], [5.259, 8.954, 18.025], [9.886, 4.012, 22.898], [8.126, 1.25, 24.654], [1.429, 0.109, 20.934], [1.139, 6.5, 24.661], [1.132, 10.38, 23.184], [7.81, 10.478, 21.088], [2.888, 6.543, 22.705], [2.882, 9.268, 22.902], [9.883, 6.539, 22.707], [8.135, 6.499, 24.663], [9.319, 10.012, 16.293], [5.334, 3.893, 19.622], [6.382, 1.29, 22.698], [4.634, 8.937, 24.71], [6.384, 7.791, 24.289], [7.301, 8.316, 17.162], [4.847, 2.662, 18.075], [9.884, 7.795, 24.286], [9.648, 5.326, 19.022], [3.713, 8.005, 19.604], [6.381, 2.542, 24.282], [8.135, 5.129, 23.19], [4.634, 6.497, 24.667], [10.177, 3.017, 18.285], [3.749, 10.235, 18.186], [3.957, 7.456, 13.651], [1.305, 1.074, 17.047], [1.04, 10.265, 14.634], [8.244, 1.62, 11.742], [7.254, 2.843, 19.96], [4.474, 7.274, 17.03], [8.383, 7.86, 20.985], [1.392, 7.195, 13.821], [1.605, 9.462, 12.158], [4.683, 9.95, 13.594], [6.479, 10.476, 18.822], [1.395, 5.581, 15.691], [6.754, 5.748, 16.204], [7.585, 9.151, 15.366], [2.375, 3.435, 17.119], [9.576, 5.581, 16.451], [5.675, 9.847, 16.067], [3.274, 1.857, 17.349], [2.585, 9.561, 19.782], [3.199, 9.045, 15.597], [4.533, 2.086, 10.98], [0.614, 9.833, 16.419], [4.996, 5.476, 16.77], [4.5, 10.399, 20.994], [2.757, 7.172, 15.096], [10.362, 6.592, 14.881], [8.925, 7.847, 15.037]]}, "structure_after_r2SCAN": {"cell_angstrom": [10.5, 10.5, 30.0], "elements": "O Si O Si O O O O O O Si O Si O O O O Si O Si O O O Si O O Si O O O O Si Si Si O O Si O Si O O O O O O O Si Si Si O Si O Si Si O Si O O O O Si O Si Si O O O O O O Si O O Hf O O O O O O O Hf O O Hf O O Hf Hf Hf Hf O O O O O Hf O O O O O Hf O Hf Hf Hf O Hf O Hf Hf O O O Hf O Hf Hf O O O O Hf O O O O O O Hf O O Hf O O Hf O O Hf Hf O O O O O O O O O O O O O O O O Nb O O O Nb Nb O Te Nb Te O Nb Nb O", "tags": "100011000101101101011011100110011111000111001110001001111000010000000100112112122211122211122211212112212121122112112112212212222112221121122211111111111111111111111111111", "positions_angstrom": [[1.219, 2.775, 10.455], [8.499, 0.38, 6.506], [6.005, 5.307, 8.098], [9.253, 5.872, 7.041], [7.586, 0.047, 14.118], [7.054, 3.616, 9.896], [2.183, 1.842, 8.286], [8.112, 10.235, 7.949], [0.698, 2.908, 6.366], [6.43, 8.889, 9.309], [9.8, 2.844, 7.213], [10.002, 5.721, 10.64], [0.959, 1.65, 9.346], [5.594, 0.103, 7.479], [3.161, 3.089, 12.17], [9.714, 10.274, 12.696], [1.512, 9.627, 7.955], [6.845, 8.437, 10.784], [10.091, 1.973, 8.55], [9.383, 7.05, 9.92], [4.438, 3.785, 9.945], [7.318, 10.379, 5.494], [6.279, 0.973, 9.81], [5.178, 8.307, 13.147], [7.46, 9.628, 11.661], [7.854, 5.862, 6.208], [1.434, 7.113, 6.192], [3.048, 4.175, 19.722], [2.523, 8.542, 9.946], [1.994, 0.681, 5.926], [9.397, 4.352, 7.579], [1.174, 9.224, 10.606], [0.743, 0.031, 13.083], [1.536, 2.906, 12.03], [9.519, 5.979, 13.312], [5.886, 2.842, 12.078], [5.011, 2.874, 6.291], [5.503, 6.865, 5.991], [4.252, 7.87, 5.998], [7.96, 7.275, 10.659], [3.735, 1.056, 15.528], [0.88, 0.247, 10.114], [9.069, 6.907, 8.304], [4.816, 9.271, 5.282], [10.4, 8.288, 10.238], [3.874, 5.385, 15.143], [7.402, 2.995, 11.374], [2.5, 8.381, 8.347], [2.096, 2.129, 6.682], [8.59, 2.023, 6.483], [4.248, 10.087, 15.079], [5.71, 4.23, 5.71], [5.738, 3.947, 8.974], [9.756, 4.968, 12.062], [8.397, 4.101, 12.002], [8.173, 0.2, 12.595], [0.588, 4.126, 12.504], [1.685, 7.072, 7.811], [0.053, 6.23, 6.073], [9.991, 10.393, 6.2], [1.025, 9.971, 6.425], [5.526, 7.98, 11.612], [6.66, 10.376, 8.661], [6.28, 5.552, 6.497], [3.852, 8.416, 7.465], [5.303, 1.534, 5.409], [3.381, 3.003, 6.257], [5.571, 2.79, 7.835], [1.128, 8.597, 5.597], [1.164, 1.563, 12.829], [5.718, 0.02, 5.856], [2.946, 6.941, 5.506], [9.219, 7.721, 18.531], [9.104, 3.599, 19.98], [6.208, 9.249, 22.751], [0.415, 2.63, 20.528], [0.864, 5.33, 20.961], [6.205, 4.002, 22.752], [1.228, 7.876, 20.432], [7.958, 3.676, 24.563], [7.958, 8.927, 24.564], [4.456, 5.116, 23.046], [0.836, 7.931, 16.067], [1.651, 5.975, 18.425], [8.144, 6.371, 17.402], [9.706, 9.25, 22.747], [0.964, 1.234, 24.511], [7.956, 10.365, 23.038], [0.691, 4.612, 17.451], [2.498, 2.609, 20.822], [7.956, 9.28, 19.27], [9.71, 1.276, 22.556], [4.458, 1.234, 24.51], [2.704, 4.003, 22.753], [8.134, 5.186, 20.959], [6.507, 8.066, 14.085], [4.458, 10.364, 23.038], [4.744, 5.569, 20.756], [0.955, 3.674, 24.571], [6.645, 5.524, 18.757], [2.478, 1.478, 19.188], [6.207, 6.526, 22.561], [2.706, 7.78, 24.142], [6.071, 8.172, 19.569], [2.706, 2.527, 24.138], [6.603, 6.608, 20.551], [9.707, 2.53, 24.139], [1.142, 9.578, 18.366], [0.36, 1.172, 18.961], [0.952, 8.927, 24.565], [0.957, 5.114, 23.045], [9.985, 6.839, 20.352], [9.226, 0.226, 18.837], [2.709, 1.28, 22.55], [4.622, 2.559, 20.822], [2.586, 6.241, 20.162], [4.452, 3.674, 24.566], [6.021, 0.998, 20.378], [5.078, 8.888, 17.985], [9.71, 3.999, 22.752], [7.95, 1.237, 24.508], [1.207, 0.026, 20.822], [0.963, 6.486, 24.514], [0.955, 10.366, 23.037], [7.636, 10.459, 20.926], [2.711, 6.53, 22.558], [2.705, 9.254, 22.756], [9.706, 6.526, 22.561], [7.958, 6.486, 24.516], [9.157, 9.91, 16.189], [5.221, 3.892, 19.499], [6.205, 1.276, 22.552], [4.458, 8.924, 24.564], [6.208, 7.778, 24.143], [7.094, 8.304, 17.244], [4.722, 2.572, 18.012], [9.707, 7.782, 24.14], [9.524, 5.274, 18.882], [3.538, 7.982, 19.432], [6.205, 2.529, 24.136], [7.959, 5.116, 23.043], [4.457, 6.483, 24.52], [10.033, 2.949, 18.23], [3.603, 10.232, 18.018], [3.969, 7.342, 13.575], [1.163, 1.027, 16.968], [0.964, 10.235, 14.636], [8.137, 1.634, 11.852], [7.119, 2.834, 19.846], [4.37, 7.191, 16.916], [8.253, 7.837, 20.806], [1.355, 7.1, 13.772], [1.549, 9.453, 12.167], [4.665, 9.85, 13.508], [6.312, 10.478, 18.663], [1.356, 5.536, 15.66], [6.651, 5.684, 16.063], [7.454, 9.074, 15.398], [2.263, 3.327, 17.06], [9.541, 5.304, 16.319], [5.598, 9.761, 15.979], [3.183, 1.739, 17.27], [2.481, 9.575, 19.742], [3.147, 8.953, 15.477], [4.473, 2.184, 11.019], [0.473, 9.783, 16.409], [4.925, 5.403, 16.672], [4.281, 10.375, 20.799], [2.734, 7.086, 14.991], [10.314, 6.526, 14.932], [8.702, 7.513, 15.469]]}, "run_times": ["melt and quench of 2 cells with the learned potential PET-MAD, 64 runs (171 atoms): 3,088 to 7,959 s each on 4 vCPUs (AMD EPYC, Intel Xeon).", "r²SCAN relaxation, 128 runs (171 atoms): 127 to 1,144 s each on 16 vCPUs (AMD EPYC, Intel Xeon).", "HSE06 single point, 4 runs (171 atoms): 452 to 833 s each on 16 vCPUs (AMD EPYC, Intel Xeon)."]}